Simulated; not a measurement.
{"material": "amorphous Ge₂₃Se₇₇", "nominal_atomic_percent": {"Ge": 23.0, "Se": 77.0}, "how_its_cells_were_made": "A learned potential (a NEP) cooled 6 melts of about 100 atoms (starting temperature 1200 K) at 0.7 K/ps, under 0.3 GPa, and another, PET-MAD, annealed them. VASP, in r²SCAN+rVV10 without spin, then relaxed each glass's atoms and volume at 0 K. The melts were cooled under a load, which was chosen to bring six trial glasses near their measured densities. So fast a quench leaves more disorder than a real glass has, and the composition may really crystallise or unmix.", "cell": "Number 1 of 6. One cell's values scatter about the glass's.", "atoms_in_the_cell": {"Ge": 23, "Se": 77}, "structure": {"method": "A learned potential's quench, last relaxed in r²SCAN+rVV10 by our DFT code.", "cubic_cell_side_angstrom": 14.496, "positions_angstrom": {"Ge": [[0.32, 2.94, 13.2], [4.54, 11.28, 9.64], [0.61, 1.93, 4.23], [11.56, 11.26, 13.89], [1.57, 6.29, 13.67], [3.3, 2.56, 9.33], [5.63, 6.37, 3.18], [10.42, 3.78, 6.13], [6.44, 3.08, 10.63], [6.92, 8.63, 4.86], [10.5, 9.23, 1.39], [2.64, 11.52, 6.7], [8.15, 1.23, 5.18], [11.35, 13.88, 11.7], [6.21, 13.78, 0.08], [9.72, 10.47, 6.35], [0.33, 0.92, 10.8], [5.27, 14.44, 3.22], [1.4, 10.81, 9.95], [9.65, 6.06, 0.74], [2.68, 5.03, 5.43], [0.4, 7.71, 11.15], [8.03, 0.84, 12.69]], "Se": [[10.36, 5.64, 12.97], [3.69, 14.31, 4.98], [1.15, 0.7, 13.03], [13.19, 11.86, 4.79], [2.0, 0.56, 9.17], [11.79, 6.23, 1.85], [6.74, 10.79, 10.23], [7.56, 3.15, 12.71], [6.66, 1.13, 9.25], [8.48, 8.11, 0.81], [11.91, 9.97, 6.64], [8.59, 8.96, 7.82], [3.88, 4.8, 3.41], [4.41, 0.49, 1.09], [9.64, 0.83, 10.92], [4.23, 3.05, 11.44], [9.64, 12.81, 6.88], [0.9, 6.62, 5.26], [0.11, 3.84, 2.89], [7.52, 13.65, 6.19], [12.92, 3.43, 0.13], [6.36, 9.19, 7.1], [6.62, 10.74, 12.58], [10.22, 11.58, 1.34], [13.64, 0.84, 5.75], [2.16, 2.76, 5.87], [2.23, 4.65, 8.79], [6.09, 6.71, 10.18], [0.96, 0.23, 2.58], [6.71, 12.53, 3.14], [11.39, 2.5, 7.88], [7.3, 7.15, 12.24], [2.97, 9.14, 6.78], [10.78, 6.15, 6.18], [3.03, 11.82, 11.37], [12.03, 8.96, 14.06], [2.19, 4.05, 14.14], [10.79, 6.5, 8.5], [5.7, 8.63, 13.02], [3.89, 5.59, 7.41], [10.44, 11.71, 11.84], [11.27, 8.02, 3.29], [8.18, 4.38, 1.62], [11.0, 3.41, 13.24], [13.68, 2.54, 7.42], [14.26, 3.22, 10.91], [12.81, 5.58, 9.17], [8.17, 3.19, 6.54], [8.42, 0.15, 0.42], [4.5, 12.59, 7.7], [8.66, 10.11, 4.22], [13.49, 13.46, 2.97], [10.27, 0.87, 4.18], [13.84, 6.36, 12.79], [3.15, 9.16, 9.11], [5.04, 1.99, 7.77], [0.63, 11.84, 7.98], [1.64, 9.54, 0.93], [14.1, 9.51, 2.09], [2.23, 7.27, 1.22], [13.11, 13.9, 10.07], [2.43, 12.32, 4.51], [12.1, 0.0, 13.86], [6.32, 1.96, 3.87], [10.86, 3.12, 3.86], [5.97, 11.63, 1.05], [7.25, 4.93, 9.31], [13.7, 5.11, 4.63], [13.5, 12.62, 13.89], [2.65, 7.33, 11.82], [5.04, 8.69, 3.39], [14.22, 10.02, 11.37], [7.45, 6.31, 4.7], [14.48, 7.22, 8.86], [6.22, 5.49, 1.01], [0.16, 10.02, 4.36], [6.05, 14.08, 12.24]]}}, "density": {"method": "The volume that VASP's r²SCAN+rVV10 gave after the learned potential's quench.", "known_error": "It was about 4% under the measured density in 32 chalcogenide glasses and films.", "g_per_cm3": 4.23}, "thermal_conductivity": {"method": "Calculated by the harmonic theory of Allen and Feldman, in r²SCAN+rVV10 without spin, by our plane-wave PAW DFT code. That relaxed the cell's atoms again at its volume, to 0.003 eV/Å, and found its force constants by perturbation theory, at 300 eV and Γ. They were interpolated to 4×4×4 wavevectors, with the long-ranged forces of the Born charges. A mode's diffusivity sums its couplings to the others by the heat flux, and we gave that sum's delta function a Gaussian's standard deviation of 0.39 meV, which is four spacings of the lower half of the modes. The modes have Bose–Einstein statistics, and the structure is frozen at every temperature. Anharmonicity, the long free paths of sound waves, any electrons' heat and a film's interfaces are left out.", "known_error": "It usually reads low, and it failed its check on changes. For about 35 chalcogenide glasses and films at room temperature, it gave a median of about 0.75 of the measured value, and 0.6 to 1.15 for eight in ten. Most bulk selenides read about 0.7, as did Ge₂Sb₂Te₅, the best-measured film, while one laboratory's films and two Te-rich glasses mostly read high. It followed the changes among bulk Ge–Ga–Se glasses, but among like tellurides it did worse than assuming none. Other temperatures are unchecked, and many such glasses soften or crystallise below 600 K.", "at_300_k_w_per_m_k": 0.132, "along_x_y_and_z_at_300_k_w_per_m_k": [0.141, 0.141, 0.113], "by_temperature_w_per_m_k": {"100 K": 0.118, "150 K": 0.125, "200 K": 0.129, "250 K": 0.131, "300 K": 0.132, "400 K": 0.133, "500 K": 0.133, "600 K": 0.134}}, "dielectric_response": {"method": "Perturbation theory in r²SCAN+rVV10 by our DFT code, on one shifted k-point, with the ions' part from the harmonic modes at Γ. One soft mode can dominate that part in a cell.", "known_error": "These weren't checked against measurements, and defect levels in a quenched cell's gap can inflate them. In 99 chalcogenide cells the electronic constant was a median 6% above that of a method in VASP, and the static one 9%.", "electronic_dielectric_constant": 6.55, "static_dielectric_constant": 8.9, "mean_born_charges_e": {"Ge": 2.32, "Se": -0.69}}, "run_times": ["r²SCAN+rVV10 relaxation, perturbation theory with a field and Allen–Feldman sums in our DFT code (100 atoms): 1,115 s on 16 vCPUs (AMD EPYC)."]}